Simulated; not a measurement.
{"formula": "Tb2SnI2", "space_group": "R-3m", "property": "Bader charges", "method": {"name": "r²SCAN+rVV10, with Bader's analysis of the density", "program": "our DFT code", "known_error": "In our tests on ten compounds of lanthanides with 4f in the core, our DFT code's charge on the lanthanide was 0.03 to 0.08 e higher than VASP's, and no other element's differed by more."}, "notes": ["A Bader charge is not an oxidation state: in a salt it's usually smaller, and in an alloy it also counts how the atoms share the space.", "Our own script averages the atoms' charges, and gives any maximum of the density on a bond between two like atoms of a non-metal or metalloid to those atoms.", "The values leave out spin–orbit coupling.", "The remaining notes are on the crystal's structure and ground state.", "Tb is calculated as trivalent, with its 4f electrons held in the core, so their moment and levels are left out. Its PAW file is pslibrary's, regenerated with an added f projector that was set by agreement with VASP.", "The ground state's values with spin–orbit coupling are our DFT code's without it, plus the changes that VASP finds in r²SCAN, since our DFT code can't add it with our PAW files that hold 4f electrons in the core."], "caution": "The crystal's structure or ground state is in some doubt; see the notes after the results.", "values": {"mean_charges_e": {"Tb": 1.64, "Sn": -1.87, "I": -0.7}, "mean_basin_volumes_Å3": {"Tb": 19.1, "Sn": 40.7, "I": 47.9}}, "structure": {"cell": {"a": 4.362, "c": 31.856}, "sites": [["Tb", "6c", 0, 0, 0.3865], ["Sn", "3a", 0, 0, 0], ["I", "6c", 0, 0, 0.2197]], "relaxed_in": "r²SCAN+rVV10", "starting_structure": "a calculated one, made by putting other elements into a structure from the Materials Project or the Crystallography Open Database and relaxing it with the learned potential PET-OMat"}, "ground_state": {"method": "r²SCAN+rVV10", "program": "our DFT code", "energy_above_hull_meV_per_atom": 0, "magnetic_order_without_4f_moments": "none"}, "notes_on_the_results": {"notes": ["The remaining notes are on the crystal's structure and ground state.", "In r²SCAN+rVV10, a gap as narrow as this crystal's is often half the real one, or less."]}, "run_times": {"this_property": ["Our DFT code, r²SCAN+rVV10 single point with Bader charges (5 atoms, 675 k-points): 33 s on 4 vCPUs (Intel Xeon)."]}}